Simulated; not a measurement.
{"formula": "Zr3VPt12", "space_group": "P4/mmm", "property": "electric field gradients and quadrupole couplings", "method": {"name": "r²SCAN", "program": "dft", "known_error": "These runs use the DFT code's usual PAW data, as the ground state did."}, "notes": ["The gradients are for atoms at rest. Vzz is the tensor's principal value of largest size. A coupling is the size of eQVzz/h, for the isotope's tabulated quadrupole moment Q (Stone, IAEA, INDC(NDS)-0833, 2021). A site's number counts its element's sites in the structure's order.", "Spin–orbit coupling is left out, which can move the gradients at and beside Pt. In our tests it moved some heavy elements' by next to nothing, and Bi's in Bi₂Se₃ by over half.", "The gradients are those of the magnetic state, whose order, uneven filling of the orbitals or slight distortion can give a site a gradient or an asymmetry that the structure's symmetry forbids. Where it makes a site's atoms differ, the largest is given. An NQR line leaves out the hyperfine field of that order, which would split it.", "The remaining notes are on the crystal's structure and ground state.", "r²SCAN can give a metal moments that are too large, or that the real one lacks, and can choose the wrong order."], "caution": "Some of these results are doubtful; see the notes after them.", "structure": {"cell": {"a": 3.998, "c": 15.962}, "sites": [["Zr", "1a", 0, 0, 0], ["Zr", "2g", 0, 0, 0.2547], ["V", "1b", 0, 0, 0.5], ["Pt", "1c", 0.5, 0.5, 0], ["Pt", "1d", 0.5, 0.5, 0.5], ["Pt", "2h", 0.5, 0.5, 0.2525], ["Pt", "4i", 0, 0.5, 0.1263], ["Pt", "4i", 0, 0.5, 0.3792]], "relaxed_in": "r²SCAN", "starting_structure": "a calculated one from the Alexandria database"}, "values": {"sites": {"Zr1": {"Vzz_1e21_V_per_m2": -0.12, "asymmetry": 0.0, "isotope": "91Zr", "quadrupole_coupling_size_MHz": 0.507, "highest_NQR_line_MHz": 0.152}, "Zr2": {"Vzz_1e21_V_per_m2": 0.01}, "V": {"Vzz_1e21_V_per_m2": 0.61, "asymmetry": 0.0, "isotope": "51V", "quadrupole_coupling_size_MHz": 0.764, "highest_NQR_line_MHz": 0.164}, "Pt1": {"Vzz_1e21_V_per_m2": -9.75, "asymmetry": 0.0, "Vzz_axis": "along c"}, "Pt2": {"Vzz_1e21_V_per_m2": -3.41, "asymmetry": 0.0, "Vzz_axis": "along c"}, "Pt3": {"Vzz_1e21_V_per_m2": -9.55, "asymmetry": 0.0, "Vzz_axis": "along c"}, "Pt4": {"Vzz_1e21_V_per_m2": -9.5, "asymmetry": 0.23, "Vzz_axis": "at right angles to c"}, "Pt5": {"Vzz_1e21_V_per_m2": -6.5, "asymmetry": 0.25, "Vzz_axis": "at right angles to c"}}}, "ground_state": {"method": "r²SCAN", "program": "dft", "energy_above_hull_meV_per_atom": 15, "magnetic_order": "antiferromagnetic", "kind_of_order_is_decided_in_this_method": false}, "notes_on_the_results": {"notes": ["At Pt2, a coarser mesh of k-points changes the gradient by 8%.", "By Löwdin's projections in the DFT code, Pt1's d orbitals hold 8.98 electrons, and dxy + dx²−y² − (dxz + dyz)/2 − dz² is −0.01, with z along the axis of Vzz; Pt3's d orbitals hold 8.98 electrons, and dxy + dx²−y² − (dxz + dyz)/2 − dz² is −0.01, with z along the axis of Vzz; Pt4's d orbitals hold 8.99 electrons, and dxy + dx²−y² − (dxz + dyz)/2 − dz² is −0.01, with z along the axis of Vzz. These counts move charge from anions to cations, so they compare only between sites with like neighbours, and to about 0.03 electron. A positive imbalance makes Vzz more positive, but uneven p orbitals, which aren't counted, often outweigh it.", "The gradient at Pt1, Pt2, Pt3, Pt4 and Pt5 is what is left of large parts that cancel.", "At Zr1, Zr2 and V, a coarser mesh of k-points may change the gradient by up to a quarter, or by 0.04 × 10²¹ V/m² where it is small.", "We haven't compared a gradient at Pt1, Pt2, Pt3, Pt4 and Pt5 with measurement, so the known error doesn't cover it.", "At Zr2 the asymmetry comes out as 0.00, and 91Zr's coupling and highest NQR line as 0.027 and 0.008 MHz. Only Vzz is given as a value, and it shows only that the gradient is near zero, since in a metal so small a one may be mostly the k-mesh's noise.", "The remaining notes are on the crystal's structure and ground state.", "The magnetic order is undecided, since the lowest states are too close to rank with confidence."]}, "run_times": {"this_property": ["r²SCAN single point with electric field gradients (32 atoms, 196 k-points, spin-polarised): 4.8 min on 16 vCPUs (Intel Xeon).", "r²SCAN single point with electric field gradients on a coarser k-mesh as a check (32 atoms, 128 k-points, spin-polarised): 2.2 min on 16 vCPUs (Intel Xeon).", "r²SCAN single point (32 atoms, 576 k-points, spin-polarised): 6.3 min on 16 vCPUs (Intel Xeon).", "Together these used 3.6 vCPU-hours."]}}